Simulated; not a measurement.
{"formula": "CaLa2Pt", "space_group": "Cmcm", "property": "orbital make-up of the electronic states", "method": {"name": "r²SCAN, with Löwdin's projections of the states", "program": "our DFT code", "known_error": "In our tests on 61 crystals, our DFT code and VASP agreed within 0.05 eV on a centre and 1 point on a share nine times in ten, but another choice of orbitals often changes a share by 10 to 60% of itself, and typically moves a centre by 0.1 eV, or by 0.3 for an early metal's d and 0.7 for a metal's p."}, "notes": ["Our DFT code projects the states on free atoms' orbitals, made orthogonal by Löwdin's method, and our own script averages over energy, so counts and shares are approximate.", "A shell's centre is the mean energy of the middle 80% of its filled states, over all its element's atoms, and its marks are the means around their 10% and 90% points. Its count includes its share of the bonds, so a formally empty shell has one too.", "Energies are from the Fermi level, and states are counted down to −12 eV, or −17 for La 5d. A shell may have gaps between its marks, so its centre is a mean and needn't be a level. Weight in a distant band can pull a mark far out, and the centre too.", "Densities of states are of both spins, and are converged to about 5%, except beside narrow peaks and in dips. Those at the Fermi level are averaged over about 0.1 eV, so beside a steep edge they take in its tail.", "The rest of the states lies in shells that aren't named, such as most elements' outer s, or in no orbital, as between the atoms. Most metals' empty p shells aren't projected on, so their neighbours' counts and shares take in part of that weight.", "The empty d shell of Ca is projected on for the shares, and not for the counts.", "The d shells of Ca and La are wide enough to take in part of the neighbours' states, so their weight in the filled states and at the Fermi level can be too high.", "The f shell of La is empty in the free atom, so its count is mixed in from other states, and its weight in the filled states and at the Fermi level depends much on the projection.", "These states are calculated without spin–orbit coupling, which would split Pt 5d."], "caution": "The crystal's structure or ground state is in some doubt; see the notes after the results.", "values": {"filled_shells": {"La 5d": {"electrons_per_atom": 2.4, "centre_eV": -1.52, "lower_mark_eV": -3.9, "upper_mark_eV": -0.2}, "La 4f": {"electrons_per_atom": 0.1, "centre_eV": -1.87, "lower_mark_eV": -3.8, "upper_mark_eV": -0.1}, "Pt 5d": {"electrons_per_atom": 8.9, "centre_eV": -3.46, "lower_mark_eV": -3.8, "upper_mark_eV": -3.0}}, "states_at_the_fermi_level_per_eV_per_atom": 0.89, "mean_states_per_eV_per_atom_in_ranges_from_the_fermi_level": {"−1.5 to 0 eV": 0.8, "−0.3 to 0 eV": 1.07, "0 to 0.3 eV": 0.97, "0 to 1.5 eV": 1.37}, "shares_at_the_fermi_level_percent": {"La 5d": 61, "Ca 3d": 14, "La 4f": 5, "Pt 5d": 5, "the rest": 14}, "states_at_the_fermi_level_per_eV_per_atom_of_its_element": {"Ca 3d": 0.5, "La 5d": 1.09, "La 4f": 0.096, "Pt 5d": 0.18}}, "structure": {"cell": {"a": 4.156, "b": 12.939, "c": 9.364}, "sites": [["Ca", "4c", 0, 0.071, 0.25], ["La", "8f", 0, 0.3577, 0.0596], ["Pt", "4c", 0, 0.7633, 0.25]], "relaxed_in": "r²SCAN", "starting_structure": "a calculated one from the Alexandria database"}, "ground_state": {"method": "r²SCAN", "program": "our DFT code", "energy_above_hull_meV_per_atom": 81, "magnetic_order": "none"}, "notes_on_the_results": {"notes": ["Within 1.5 eV of the Fermi level the density of states, per eV and atom and averaged over about 0.1 eV, is highest (1.89) at +1.10 eV. Within 1.5 eV of the Fermi level it is lowest (0.40) at −1.30 eV.", "The remaining notes are on the crystal's structure and ground state.", "Started from a learned potential's guess instead, DFT relaxes the crystal into another form, with space group Cmcm and 32.41 Å³ per atom, which is 7 meV per atom lower, and which the energy above the hull doesn't count."]}, "run_times": {"this_property": ["Our DFT code, r²SCAN single point with density of states, 2 runs (8 atoms, 324 k-points, 2,023-point k-mesh for the density of states): 33 to 37 s each on 16 vCPUs (AMD EPYC).", "Of these, the runs added for the analysis of the shells (methods run: r²SCAN) used 8.8 vCPU-minutes.", "Of these, the runs added for the analysis of the Fermi level (methods run: r²SCAN) used 9.9 vCPU-minutes.", "A calculation may also rest on runs that weren't added for it."]}}